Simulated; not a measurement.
{"formula": "ZrMo2", "space_group": "Fd-3m", "property": "the elastic constants, and the bulk, shear and Young's moduli, in a hybrid", "method": {"name": "small strains in a hybrid, starting from the crystal as relaxed in PBE0", "program": "dft", "run_in": "PBE0", "in_general": "The crystal is strained slightly along each independent direction, in the hybrid that relaxed it and its own magnetic order. Each cell's atoms are relaxed on a coarse k-mesh, and r²SCAN's change of stress on a fine one corrects for that, except in a magnetic or correlated insulator, or where a strain nearly closes r²SCAN's gap. The moduli are Hill's means at 0 K. The DFT code relaxes the crystal and each strained cell's atoms, and gives the stresses. Our own scripts combine them and fit the constants."}, "caution": "Some of these results are doubtful; see the notes after them.", "structure": {"origin_choice": 2, "cell": {"a": 7.564}, "sites": [["Zr", "8a", 0.125, 0.125, 0.125], ["Mo", "16d", 0.5, 0.5, 0.5]], "relaxed_in": "PBE0", "starting_structure": "a measured one from the Crystallography Open Database"}, "values": {"bulk_modulus_in_GPa": null, "shear_modulus_in_GPa": null, "Young's_modulus_in_GPa": null}, "notes_on_the_results": {"notes": ["There are no reliable elastic constants in PBE0. A strained cell lies 1.2 meV per atom lower than it would if its stress were linear in the strain, so the stresses give no reliable elastic constants. That can happen where a strain lets an open shell's orbitals or spins settle into another state, or where the crystal is near an instability.", "A linear fit to the stresses all the same gives, in GPa, C₁₁ = 282, C₁₂ = 173, C₄₄ = 79.0 (atoms relaxed under strains of about 2%). Hill's mean of those gives a bulk modulus of 209 GPa and a shear modulus of 68.1 GPa. These numbers may be far off, and don't count as results."]}, "run_times": {"this_calculation": ["r²SCAN relaxation in a fixed cell for the elastic constants, 6 runs (6 atoms, 13×13×13 k-mesh, spin-polarised): from 11 s (1 step) to 2.3 min (3 steps) on 16 vCPUs, summing to 6.6 min.", "PBE0 relaxation in a fixed cell for the elastic constants, 6 runs (6 atoms, 5×5×5 k-mesh, spin-polarised): from 24 s (1 step) to 3.5 min (3 steps) on 16 vCPUs, summing to 12 min.", "r²SCAN single point for the elastic constants, 6 runs (6 atoms): from 3 s (5×5×5 k-mesh) to 10 s (13×13×13 k-mesh) on 4 vCPUs (Intel Xeon), summing to 39 s.", "r²SCAN single point for the elastic constants, 2 runs (6 atoms, 13×13×13 k-mesh): 13 to 15 s each on 16 vCPUs (Intel Xeon).", "PBE0 single point for the elastic constants, 2 runs (6 atoms, 6×6×6 k-mesh): 34 to 47 s each on 16 vCPUs.", "Together these used 5.4 vCPU-hours."]}}